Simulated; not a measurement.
{"formula": "Ba2NbO3N", "space_group": "Cmcm", "property": "refractive index and optical absorption", "method": {"name": "r²SCAN by independent particles, moved to HSE06's gap, without excitons, local fields, phonons or spin–orbit coupling", "program": "dft", "known_error": "In our tests on 54 crystals with direct gaps over 1.2 eV, it missed the refractive index measured below the gap by 3% on average, while Abbe numbers were about a quarter too high, and absorption near the edge was often only half the measured."}, "notes": ["The onsets share the error of HSE06's gap. In our tests on 150 semiconductors to which it gave 1 to 4 eV, HSE06 missed the measured gap by 0.3 eV on average, and was up to about 1 eV too narrow in ionic ones."], "caution": "Some of these results are doubtful; see the notes after them.", "structure": {"cell": {"a": 13.376, "b": 5.87, "c": 5.829}, "sites": [["Ba", "8g", 0.1449, 0.2356, 0.25], ["Nb", "4c", 0, 0.7291, 0.25], ["O", "4a", 0, 0, 0], ["O", "8g", 0.151, 0.7602, 0.25], ["N", "4b", 0, 0.5, 0]], "relaxed_in": "r²SCAN", "starting_structure": "a calculated one from the Open Quantum Materials Database"}, "values": {"refractive_index_at_long_wavelengths": 2.39, "electronic_permittivity": 5.71, "refractive_index_at_589_nm": 2.4, "refractive_index_at_589_nm_by_polarisation": {"along a": 2.31, "along b": 2.53, "along c": 2.39}, "birefringence_at_long_wavelengths": 0.351, "birefringence_at_589_nm": 0.216, "abbe_number": null, "onset_of_direct_absorption_at_1_per_μm_eV": 1.51, "onset_above_band_gap_eV": 0.0, "onset_of_direct_absorption_at_10_per_μm_eV": 3.52, "direct_absorption_at_589_nm_per_μm": 3.6, "efficiency_of_an_ideal_solar_cell_0.5_μm_thick_by_direct_absorption_percent": 31.5}, "ground_state": {"method": "r²SCAN", "program": "dft", "energy_above_hull_meV_per_atom": 0, "magnetic_order": "none"}, "notes_on_the_results": {"notes": ["Every transition is moved up by 0.53 eV, which makes the least direct gap 1.51 eV, as in HSE06. That is also its band gap.", "The transition across r²SCAN's least direct gap, at Γ, is allowed: its Kane energy 2|p|²/m is 1.24 eV, as a mean over polarisations (0.00 along a, 0.00 along b and 3.7 along c).", "Some polarisation reaches 1 per μm at 1.51 eV, and at 3.60 eV all of them do, a spread of 2.09 eV. By axis, it is first reached at 3.60 eV along a, 2.30 eV along b and 1.51 eV along c.", "Up to 9 eV, the mean ε₂, smoothed, has 5 peaks, of which the lowest in energy and the most prominent are 1.4 at 1.7 eV, 5.5 at 4.1 eV, 4.9 at 5.7 eV and 5.8 at 8.6 eV.", "Light of 589 nm lies above the direct gap, so the index there is the real part of a complex one, which we haven't tested and which can change fast with the wavelength. The mean index rises by 0.0686 from 656 to 486 nm, for an Abbe number of 20.5, which doesn't count, since the crystal absorbs at or near those wavelengths.", "Sunlight (AM1.5G) offers 28.6 mA/cm² above the band gap of 1.51 eV, of which a film 500 nm thick on a mirror, with no reflection at its front, absorbs 28.2. With only the radiative loss of a perfect absorber with that gap, a film's efficiency would be 31.5%.", "The remaining notes are on the crystal's structure and ground state.", "At its size, the gap in r²SCAN is typically 20 to 40% too narrow, by our tests, and can be under half the real one."]}, "run_times": {"this_property": ["HSE06 single point with band energies (14 atoms, 90 k-points, bands at 1 k-point): 31 s on 16 vCPUs (Intel Xeon).", "r²SCAN single point with independent-particle optics, 2 runs (14 atoms, 144 k-points): 25 s (1 k-point for the optics, 50 empty bands) and 15 min (77 empty bands) on 4 vCPUs (AMD EPYC).", "Together these used 70 vCPU-minutes."]}}